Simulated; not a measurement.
{"series": "A molecule breaks one of a surface atom's bonds (the etchant: HF; the surface: amorphous SiO₂ with 4.1 OH per nm²; the site: 3; the bond: to OH; the atom's end groups: (OH); the atom's bonds to the solid: 3)", "what_changes": "the proton's relay", "about": "These values are gathered from the members' own records, and the series may have further members that aren't given here. A pair of members is compared in the methods that have both. The methods disagree on it if two put it in opposite orders, each by more than any stated margin, and it's otherwise too close to tell if one is within that margin. Signs are counted likewise. A percentage is null where the mean size is within the margin. Agreement between methods doesn't show that they're right.", "quantities": [{"quantity": "the barrier from the lowest earlier minimum on the surface to the saddle, in eV", "methods_and_checks": ["Plane-wave PAW DFT on slabs in the DFT code, with no zero-point terms. A learned potential proposed the structures, r²SCAN+rVV10 converged them, and any other method is a single point on those. Where 17 saddles from the same search were set against experiments, mostly for small molecules on silicon and metals, r²SCAN+rVV10's energy from the gas was off by 0.38 eV on average (70% of their mean size), and too low in 16. Against seven measured activation energies of eliminations from silanes, halodisilanes and germanes in the gas, r²SCAN+rVV10 with zero-point terms was off by 0.18 eV on average (8%), and missed our mark on the changes between like reactions (0.28 eV off, or about 100% of their mean size). On those molecules ωB97M-V (7%) and CCSD(T) (5%) met our marks. The highest step of one atom's removal didn't predict the measured activation energies of eight whole etches of Si and SiO₂, and missed our mark. Three of those, all by halogens or their atoms, had a stage for which no path to a stable product was found, and the other five were off by 0.8 eV on average (about 80%). RPBE has no dispersion term, so can put a state that dispersion binds, as it does a large adsorbed molecule, far too high. The methods' agreement is therefore also counted without it. A value “on a cluster” is a hybrid's on the slab, corrected to the named method on a cluster that is cut from it, and so isn't independent of that hybrid's."], "members": [{"member": "HF", "note": "Its own record lists a doubt. It counts from an adsorbed form off the path, in which one gas lies 5.2 Å from the nearest of the surface's reacting atoms, and 0.29 eV of it in r²SCAN+rVV10 is only the rise from there to the path's start.", "r²SCAN+rVV10": 0.83, "CCSD(T) on a cluster": 1.13, "HSE06-D3(BJ)": 0.88, "rev-vdW-DF2": 0.77, "RPBE": 0.84, "ωB97M-V": 0.98}, {"member": "H₂O", "note": "Its own record lists a doubt.", "r²SCAN+rVV10": 0.78, "CCSD(T) on a cluster": 0.85, "HSE06-D3(BJ)": 0.9, "rev-vdW-DF2": 0.79, "RPBE": 1.01, "ωB97M-V": 0.76}, {"member": "NH₃", "note": "Its own record lists a doubt. In its adsorbed complex a proton is shared or has passed to a base.", "r²SCAN+rVV10": 0.9, "CCSD(T) on a cluster": 0.9, "HSE06-D3(BJ)": 0.99, "rev-vdW-DF2": 0.99, "RPBE": 1.23, "ωB97M-V": 0.87}, {"member": "a group of the surface", "note": "Its own record lists a doubt.", "r²SCAN+rVV10": 1.59, "CCSD(T) on a cluster": 1.76, "HSE06-D3(BJ)": 1.75, "rev-vdW-DF2": 1.6, "RPBE": 1.83, "ωB97M-V": 1.65}, {"member": "none", "note": "Its own record lists a doubt.", "r²SCAN+rVV10": 1.43, "CCSD(T) on a cluster": 1.6, "HSE06-D3(BJ)": 1.54, "rev-vdW-DF2": 1.42, "RPBE": 1.51, "ωB97M-V": 1.49}], "agreement": {"margin": 0.03, "all methods but CCSD(T) on a cluster and RPBE": {"on_each_member's_sign": {"agree": 5, "disagree": 0}, "on_each_pair's_order": {"agree": 8, "disagree": 1, "too_close_to_tell": 1}}, "all methods": {"on_each_member's_sign": {"agree": 5, "disagree": 0}, "on_each_pair's_order": {"agree": 8, "disagree": 2}}, "HSE06-D3(BJ) against r²SCAN+rVV10": {"on_each_member's_sign": {"agree": 5, "disagree": 0}, "on_each_pair's_order": {"agree": 9, "disagree": 0, "too_close_to_tell": 1}, "mean_difference": 0.106, "mean_absolute_difference_as_percent_of_the_mean_size": 9.6, "mean_absolute_difference_in_changes_between_members_as_percent_of_their_mean_size": 11.3}, "rev-vdW-DF2 against r²SCAN+rVV10": {"on_each_member's_sign": {"agree": 5, "disagree": 0}, "on_each_pair's_order": {"agree": 9, "disagree": 0, "too_close_to_tell": 1}, "mean_difference": 0.008, "mean_absolute_difference_as_percent_of_the_mean_size": 3.3, "mean_absolute_difference_in_changes_between_members_as_percent_of_their_mean_size": 14.4}, "ωB97M-V against r²SCAN+rVV10": {"on_each_member's_sign": {"agree": 5, "disagree": 0}, "on_each_pair's_order": {"agree": 9, "disagree": 1}, "mean_difference": 0.044, "mean_absolute_difference_as_percent_of_the_mean_size": 5.8, "mean_absolute_difference_in_changes_between_members_as_percent_of_their_mean_size": 19.8}, "CCSD(T) on a cluster against r²SCAN+rVV10": {"on_each_member's_sign": {"agree": 5, "disagree": 0}, "on_each_pair's_order": {"agree": 9, "disagree": 1}, "mean_difference": 0.142, "mean_absolute_difference_as_percent_of_the_mean_size": 12.8, "mean_absolute_difference_in_changes_between_members_as_percent_of_their_mean_size": 31.5}, "RPBE against r²SCAN+rVV10": {"on_each_member's_sign": {"agree": 5, "disagree": 0}, "on_each_pair's_order": {"agree": 9, "disagree": 1}, "mean_difference": 0.178, "mean_absolute_difference_as_percent_of_the_mean_size": 16.1, "mean_absolute_difference_in_changes_between_members_as_percent_of_their_mean_size": 36.0}}}, {"quantity": "the largest rise on the whole way from the reactants to the products, any desorption included, in eV", "methods_and_checks": ["Plane-wave PAW DFT on slabs in the DFT code, with no zero-point terms. A learned potential proposed the structures, r²SCAN+rVV10 converged them, and any other method is a single point on those. Where 17 saddles from the same search were set against experiments, mostly for small molecules on silicon and metals, r²SCAN+rVV10's energy from the gas was off by 0.38 eV on average (70% of their mean size), and too low in 16. Against seven measured activation energies of eliminations from silanes, halodisilanes and germanes in the gas, r²SCAN+rVV10 with zero-point terms was off by 0.18 eV on average (8%), and missed our mark on the changes between like reactions (0.28 eV off, or about 100% of their mean size). On those molecules ωB97M-V (7%) and CCSD(T) (5%) met our marks. The highest step of one atom's removal didn't predict the measured activation energies of eight whole etches of Si and SiO₂, and missed our mark. Three of those, all by halogens or their atoms, had a stage for which no path to a stable product was found, and the other five were off by 0.8 eV on average (about 80%). RPBE has no dispersion term, so can put a state that dispersion binds, as it does a large adsorbed molecule, far too high. The methods' agreement is therefore also counted without it. A value “on a cluster” is a hybrid's on the slab, corrected to the named method on a cluster that is cut from it, and so isn't independent of that hybrid's."], "members": [{"member": "HF", "note": "Its own record lists a doubt. It includes the relay's own desorption.", "r²SCAN+rVV10": 1.41, "CCSD(T) on a cluster": 1.15, "HSE06-D3(BJ)": 1.29, "rev-vdW-DF2": 1.31, "RPBE": 0.84, "ωB97M-V": 1.2}, {"member": "H₂O", "note": "Its own record lists a doubt. It includes the relay's own desorption.", "r²SCAN+rVV10": 1.11, "CCSD(T) on a cluster": 0.89, "HSE06-D3(BJ)": 1.04, "rev-vdW-DF2": 1.02, "RPBE": 1.01, "ωB97M-V": 0.9}, {"member": "NH₃", "note": "Its own record lists a doubt. In its adsorbed complex a proton is shared or has passed to a base. It includes the relay's own desorption.", "r²SCAN+rVV10": 1.57, "CCSD(T) on a cluster": 1.3, "HSE06-D3(BJ)": 1.54, "rev-vdW-DF2": 1.59, "RPBE": 1.23, "ωB97M-V": 1.38}, {"member": "a group of the surface", "note": "Its own record lists a doubt.", "r²SCAN+rVV10": 1.59, "CCSD(T) on a cluster": 1.76, "HSE06-D3(BJ)": 1.75, "rev-vdW-DF2": 1.6, "RPBE": 1.83, "ωB97M-V": 1.65}, {"member": "none", "note": "Its own record lists a doubt.", "r²SCAN+rVV10": 1.43, "CCSD(T) on a cluster": 1.6, "HSE06-D3(BJ)": 1.54, "rev-vdW-DF2": 1.42, "RPBE": 1.51, "ωB97M-V": 1.49}], "agreement": {"margin": 0.03, "all methods but CCSD(T) on a cluster and RPBE": {"on_each_member's_sign": {"agree": 5, "disagree": 0}, "on_each_pair's_order": {"agree": 7, "disagree": 1, "too_close_to_tell": 2}}, "all methods": {"on_each_member's_sign": {"agree": 5, "disagree": 0}, "on_each_pair's_order": {"agree": 6, "disagree": 2, "too_close_to_tell": 2}}, "HSE06-D3(BJ) against r²SCAN+rVV10": {"on_each_member's_sign": {"agree": 5, "disagree": 0}, "on_each_pair's_order": {"agree": 7, "disagree": 0, "too_close_to_tell": 3}, "mean_difference": 0.01, "mean_absolute_difference_as_percent_of_the_mean_size": 6.9, "mean_absolute_difference_in_changes_between_members_as_percent_of_their_mean_size": 66.1}, "rev-vdW-DF2 against r²SCAN+rVV10": {"on_each_member's_sign": {"agree": 5, "disagree": 0}, "on_each_pair's_order": {"agree": 8, "disagree": 0, "too_close_to_tell": 2}, "mean_difference": -0.034, "mean_absolute_difference_as_percent_of_the_mean_size": 3.2, "mean_absolute_difference_in_changes_between_members_as_percent_of_their_mean_size": 30.4}, "ωB97M-V against r²SCAN+rVV10": {"on_each_member's_sign": {"agree": 5, "disagree": 0}, "on_each_pair's_order": {"agree": 7, "disagree": 1, "too_close_to_tell": 2}, "mean_difference": -0.098, "mean_absolute_difference_as_percent_of_the_mean_size": 10.3, "mean_absolute_difference_in_changes_between_members_as_percent_of_their_mean_size": 72.3}, "CCSD(T) on a cluster against r²SCAN+rVV10": {"on_each_member's_sign": {"agree": 5, "disagree": 0}, "on_each_pair's_order": {"agree": 7, "disagree": 1, "too_close_to_tell": 2}, "mean_difference": -0.082, "mean_absolute_difference_as_percent_of_the_mean_size": 15.3, "mean_absolute_difference_in_changes_between_members_as_percent_of_their_mean_size": 117.0}, "RPBE against r²SCAN+rVV10": {"on_each_member's_sign": {"agree": 5, "disagree": 0}, "on_each_pair's_order": {"agree": 6, "disagree": 2, "too_close_to_tell": 2}, "mean_difference": -0.138, "mean_absolute_difference_as_percent_of_the_mean_size": 18.7, "mean_absolute_difference_in_changes_between_members_as_percent_of_their_mean_size": 182.1}}}, {"quantity": "the saddle's energy from the gas, in eV", "methods_and_checks": ["Plane-wave PAW DFT on slabs in the DFT code, with no zero-point terms. A learned potential proposed the structures, r²SCAN+rVV10 converged them, and any other method is a single point on those. Where 17 saddles from the same search were set against experiments, mostly for small molecules on silicon and metals, r²SCAN+rVV10's energy from the gas was off by 0.38 eV on average (70% of their mean size), and too low in 16. Against seven measured activation energies of eliminations from silanes, halodisilanes and germanes in the gas, r²SCAN+rVV10 with zero-point terms was off by 0.18 eV on average (8%), and missed our mark on the changes between like reactions (0.28 eV off, or about 100% of their mean size). On those molecules ωB97M-V (7%) and CCSD(T) (5%) met our marks. The highest step of one atom's removal didn't predict the measured activation energies of eight whole etches of Si and SiO₂, and missed our mark. Three of those, all by halogens or their atoms, had a stage for which no path to a stable product was found, and the other five were off by 0.8 eV on average (about 80%). RPBE has no dispersion term, so can put a state that dispersion binds, as it does a large adsorbed molecule, far too high. The methods' agreement is therefore also counted without it. A value “on a cluster” is a hybrid's on the slab, corrected to the named method on a cluster that is cut from it, and so isn't independent of that hybrid's."], "members": [{"member": "HF", "note": "Its own record lists a doubt.", "r²SCAN+rVV10": -0.63, "CCSD(T) on a cluster": -0.18, "HSE06-D3(BJ)": -0.38, "rev-vdW-DF2": -0.5, "RPBE": 0.28, "ωB97M-V": -0.35}, {"member": "H₂O", "note": "Its own record lists a doubt.", "r²SCAN+rVV10": -0.67, "CCSD(T) on a cluster": -0.32, "HSE06-D3(BJ)": -0.42, "rev-vdW-DF2": -0.55, "RPBE": 0.23, "ωB97M-V": -0.47}, {"member": "NH₃", "note": "Its own record lists a doubt. In its adsorbed complex a proton is shared or has passed to a base.", "r²SCAN+rVV10": -0.94, "CCSD(T) on a cluster": -0.65, "HSE06-D3(BJ)": -0.77, "rev-vdW-DF2": -0.83, "RPBE": 0.04, "ωB97M-V": -0.75}, {"member": "a group of the surface", "note": "Its own record lists a doubt.", "r²SCAN+rVV10": 0.83, "CCSD(T) on a cluster": 1.11, "HSE06-D3(BJ)": 1.03, "rev-vdW-DF2": 0.88, "RPBE": 1.39, "ωB97M-V": 0.98}, {"member": "none", "note": "Its own record lists a doubt.", "r²SCAN+rVV10": 0.67, "CCSD(T) on a cluster": 0.96, "HSE06-D3(BJ)": 0.82, "rev-vdW-DF2": 0.7, "RPBE": 1.06, "ωB97M-V": 0.82}], "agreement": {"margin": 0.03, "all methods but CCSD(T) on a cluster and RPBE": {"on_each_member's_sign": {"agree": 5, "disagree": 0}, "on_each_pair's_order": {"agree": 10, "disagree": 0}}, "all methods": {"on_each_member's_sign": {"agree": 2, "disagree": 3}, "on_each_pair's_order": {"agree": 10, "disagree": 0}}, "HSE06-D3(BJ) against r²SCAN+rVV10": {"on_each_member's_sign": {"agree": 5, "disagree": 0}, "on_each_pair's_order": {"agree": 10, "disagree": 0}, "mean_difference": 0.204, "mean_absolute_difference_as_percent_of_the_mean_size": 27.3, "mean_absolute_difference_in_changes_between_members_as_percent_of_their_mean_size": 5.7}, "rev-vdW-DF2 against r²SCAN+rVV10": {"on_each_member's_sign": {"agree": 5, "disagree": 0}, "on_each_pair's_order": {"agree": 10, "disagree": 0}, "mean_difference": 0.088, "mean_absolute_difference_as_percent_of_the_mean_size": 11.8, "mean_absolute_difference_in_changes_between_members_as_percent_of_their_mean_size": 5.5}, "ωB97M-V against r²SCAN+rVV10": {"on_each_member's_sign": {"agree": 5, "disagree": 0}, "on_each_pair's_order": {"agree": 10, "disagree": 0}, "mean_difference": 0.194, "mean_absolute_difference_as_percent_of_the_mean_size": 25.9, "mean_absolute_difference_in_changes_between_members_as_percent_of_their_mean_size": 6.4}, "CCSD(T) on a cluster against r²SCAN+rVV10": {"on_each_member's_sign": {"agree": 5, "disagree": 0}, "on_each_pair's_order": {"agree": 10, "disagree": 0}, "mean_difference": 0.332, "mean_absolute_difference_as_percent_of_the_mean_size": 44.4, "mean_absolute_difference_in_changes_between_members_as_percent_of_their_mean_size": 8.2}, "RPBE against r²SCAN+rVV10": {"on_each_member's_sign": {"agree": 2, "disagree": 3}, "on_each_pair's_order": {"agree": 10, "disagree": 0}, "mean_difference": 0.748, "mean_absolute_difference_as_percent_of_the_mean_size": 100.0, "mean_absolute_difference_in_changes_between_members_as_percent_of_their_mean_size": 31.4}}}, {"quantity": "the adsorption energy, in eV", "methods_and_checks": ["Plane-wave PAW DFT on slabs in the DFT code, with no zero-point terms. A learned potential proposed the structures, r²SCAN+rVV10 converged them, and any other method is a single point on those. Where 17 saddles from the same search were set against experiments, mostly for small molecules on silicon and metals, r²SCAN+rVV10's energy from the gas was off by 0.38 eV on average (70% of their mean size), and too low in 16. Against seven measured activation energies of eliminations from silanes, halodisilanes and germanes in the gas, r²SCAN+rVV10 with zero-point terms was off by 0.18 eV on average (8%), and missed our mark on the changes between like reactions (0.28 eV off, or about 100% of their mean size). On those molecules ωB97M-V (7%) and CCSD(T) (5%) met our marks. The highest step of one atom's removal didn't predict the measured activation energies of eight whole etches of Si and SiO₂, and missed our mark. Three of those, all by halogens or their atoms, had a stage for which no path to a stable product was found, and the other five were off by 0.8 eV on average (about 80%). RPBE has no dispersion term, so can put a state that dispersion binds, as it does a large adsorbed molecule, far too high. The methods' agreement is therefore also counted without it. A value “on a cluster” is a hybrid's on the slab, corrected to the named method on a cluster that is cut from it, and so isn't independent of that hybrid's."], "members": [{"member": "HF", "note": "Its own record lists a doubt.", "r²SCAN+rVV10": -1.47, "CCSD(T) on a cluster": -1.32, "HSE06-D3(BJ)": -1.26, "rev-vdW-DF2": -1.27, "RPBE": -0.56, "ωB97M-V": -1.34}, {"member": "H₂O", "note": "Its own record lists a doubt.", "r²SCAN+rVV10": -1.45, "CCSD(T) on a cluster": -1.17, "HSE06-D3(BJ)": -1.33, "rev-vdW-DF2": -1.34, "RPBE": -0.78, "ωB97M-V": -1.22}, {"member": "NH₃", "note": "Its own record lists a doubt. In its adsorbed complex a proton is shared or has passed to a base.", "r²SCAN+rVV10": -1.83, "CCSD(T) on a cluster": -1.55, "HSE06-D3(BJ)": -1.76, "rev-vdW-DF2": -1.82, "RPBE": -1.2, "ωB97M-V": -1.62}, {"member": "a group of the surface", "note": "Its own record lists a doubt.", "r²SCAN+rVV10": -0.76, "CCSD(T) on a cluster": -0.65, "HSE06-D3(BJ)": -0.72, "rev-vdW-DF2": -0.72, "RPBE": -0.44, "ωB97M-V": -0.66}, {"member": "none", "note": "Its own record lists a doubt.", "r²SCAN+rVV10": -0.76, "CCSD(T) on a cluster": -0.65, "HSE06-D3(BJ)": -0.72, "rev-vdW-DF2": -0.72, "RPBE": -0.44, "ωB97M-V": -0.66}], "agreement": {"margin": 0.03, "all methods but CCSD(T) on a cluster and RPBE": {"on_each_member's_sign": {"agree": 5, "disagree": 0}, "on_each_pair's_order": {"agree": 8, "disagree": 1, "too_close_to_tell": 1}}, "all methods": {"on_each_member's_sign": {"agree": 5, "disagree": 0}, "on_each_pair's_order": {"agree": 8, "disagree": 1, "too_close_to_tell": 1}}, "HSE06-D3(BJ) against r²SCAN+rVV10": {"on_each_member's_sign": {"agree": 5, "disagree": 0}, "on_each_pair's_order": {"agree": 8, "disagree": 0, "too_close_to_tell": 2}, "mean_difference": 0.096, "mean_absolute_difference_as_percent_of_the_mean_size": 7.7, "mean_absolute_difference_in_changes_between_members_as_percent_of_their_mean_size": 14.7}, "rev-vdW-DF2 against r²SCAN+rVV10": {"on_each_member's_sign": {"agree": 5, "disagree": 0}, "on_each_pair's_order": {"agree": 8, "disagree": 0, "too_close_to_tell": 2}, "mean_difference": 0.08, "mean_absolute_difference_as_percent_of_the_mean_size": 6.4, "mean_absolute_difference_in_changes_between_members_as_percent_of_their_mean_size": 15.8}, "ωB97M-V against r²SCAN+rVV10": {"on_each_member's_sign": {"agree": 5, "disagree": 0}, "on_each_pair's_order": {"agree": 8, "disagree": 0, "too_close_to_tell": 2}, "mean_difference": 0.154, "mean_absolute_difference_as_percent_of_the_mean_size": 12.3, "mean_absolute_difference_in_changes_between_members_as_percent_of_their_mean_size": 13.0}, "CCSD(T) on a cluster against r²SCAN+rVV10": {"on_each_member's_sign": {"agree": 5, "disagree": 0}, "on_each_pair's_order": {"agree": 8, "disagree": 0, "too_close_to_tell": 2}, "mean_difference": 0.186, "mean_absolute_difference_as_percent_of_the_mean_size": 14.8, "mean_absolute_difference_in_changes_between_members_as_percent_of_their_mean_size": 17.9}, "RPBE against r²SCAN+rVV10": {"on_each_member's_sign": {"agree": 5, "disagree": 0}, "on_each_pair's_order": {"agree": 8, "disagree": 0, "too_close_to_tell": 2}, "mean_difference": 0.57, "mean_absolute_difference_as_percent_of_the_mean_size": 45.5, "mean_absolute_difference_in_changes_between_members_as_percent_of_their_mean_size": 53.7}}}, {"quantity": "the reaction energy, in eV", "methods_and_checks": ["Plane-wave PAW DFT on slabs in the DFT code, with no zero-point terms. A learned potential proposed the structures, r²SCAN+rVV10 converged them, and any other method is a single point on those. Where 17 saddles from the same search were set against experiments, mostly for small molecules on silicon and metals, r²SCAN+rVV10's energy from the gas was off by 0.38 eV on average (70% of their mean size), and too low in 16. Against seven measured activation energies of eliminations from silanes, halodisilanes and germanes in the gas, r²SCAN+rVV10 with zero-point terms was off by 0.18 eV on average (8%), and missed our mark on the changes between like reactions (0.28 eV off, or about 100% of their mean size). On those molecules ωB97M-V (7%) and CCSD(T) (5%) met our marks. The highest step of one atom's removal didn't predict the measured activation energies of eight whole etches of Si and SiO₂, and missed our mark. Three of those, all by halogens or their atoms, had a stage for which no path to a stable product was found, and the other five were off by 0.8 eV on average (about 80%). RPBE has no dispersion term, so can put a state that dispersion binds, as it does a large adsorbed molecule, far too high. The methods' agreement is therefore also counted without it. A value “on a cluster” is a hybrid's on the slab, corrected to the named method on a cluster that is cut from it, and so isn't independent of that hybrid's. A relay comes back unchanged, so it can't change this energy. Any differences here only show which forms of the surface and the product each case's search found."], "members": [{"member": "HF", "note": "Its own record lists a doubt. It's to the lowest product found. The path's own is -0.28 eV in r²SCAN+rVV10. ", "r²SCAN+rVV10": -0.34, "CCSD(T) on a cluster": -0.33, "HSE06-D3(BJ)": -0.29, "rev-vdW-DF2": -0.32, "RPBE": -0.45, "ωB97M-V": -0.32}, {"member": "H₂O", "note": "Its own record lists a doubt.", "r²SCAN+rVV10": -0.34, "CCSD(T) on a cluster": -0.33, "HSE06-D3(BJ)": -0.29, "rev-vdW-DF2": -0.32, "RPBE": -0.45, "ωB97M-V": -0.32}, {"member": "NH₃", "note": "Its own record lists a doubt. In its adsorbed complex a proton is shared or has passed to a base. It's to the lowest product found. The path's own is -0.27 eV in r²SCAN+rVV10. ", "r²SCAN+rVV10": -0.34, "CCSD(T) on a cluster": -0.33, "HSE06-D3(BJ)": -0.29, "rev-vdW-DF2": -0.32, "RPBE": -0.45, "ωB97M-V": -0.32}, {"member": "a group of the surface", "note": "Its own record lists a doubt.", "r²SCAN+rVV10": -0.31, "CCSD(T) on a cluster": -0.28, "HSE06-D3(BJ)": -0.29, "rev-vdW-DF2": -0.29, "RPBE": -0.39, "ωB97M-V": -0.27}, {"member": "none", "note": "Its own record lists a doubt. It's to the lowest product found. The path's own is -0.24 eV in r²SCAN+rVV10.", "r²SCAN+rVV10": -0.29, "CCSD(T) on a cluster": -0.26, "HSE06-D3(BJ)": -0.24, "rev-vdW-DF2": -0.25, "RPBE": -0.34, "ωB97M-V": -0.25}], "agreement": {"margin": 0.03, "all methods but CCSD(T) on a cluster and RPBE": {"on_each_member's_sign": {"agree": 5, "disagree": 0}, "on_each_pair's_order": {"agree": 3, "disagree": 0, "too_close_to_tell": 7}}, "all methods": {"on_each_member's_sign": {"agree": 5, "disagree": 0}, "on_each_pair's_order": {"agree": 3, "disagree": 0, "too_close_to_tell": 7}}, "HSE06-D3(BJ) against r²SCAN+rVV10": {"on_each_member's_sign": {"agree": 5, "disagree": 0}, "on_each_pair's_order": {"agree": 3, "disagree": 0, "too_close_to_tell": 7}, "mean_difference": 0.044, "mean_absolute_difference_as_percent_of_the_mean_size": 13.6, "mean_absolute_difference_in_changes_between_members_as_percent_of_their_mean_size": null}, "rev-vdW-DF2 against r²SCAN+rVV10": {"on_each_member's_sign": {"agree": 5, "disagree": 0}, "on_each_pair's_order": {"agree": 3, "disagree": 0, "too_close_to_tell": 7}, "mean_difference": 0.024, "mean_absolute_difference_as_percent_of_the_mean_size": 7.4, "mean_absolute_difference_in_changes_between_members_as_percent_of_their_mean_size": null}, "ωB97M-V against r²SCAN+rVV10": {"on_each_member's_sign": {"agree": 5, "disagree": 0}, "on_each_pair's_order": {"agree": 3, "disagree": 0, "too_close_to_tell": 7}, "mean_difference": 0.028, "mean_absolute_difference_as_percent_of_the_mean_size": 8.6, "mean_absolute_difference_in_changes_between_members_as_percent_of_their_mean_size": null}, "CCSD(T) on a cluster against r²SCAN+rVV10": {"on_each_member's_sign": {"agree": 5, "disagree": 0}, "on_each_pair's_order": {"agree": 3, "disagree": 0, "too_close_to_tell": 7}, "mean_difference": 0.018, "mean_absolute_difference_as_percent_of_the_mean_size": 5.6, "mean_absolute_difference_in_changes_between_members_as_percent_of_their_mean_size": null}, "RPBE against r²SCAN+rVV10": {"on_each_member's_sign": {"agree": 5, "disagree": 0}, "on_each_pair's_order": {"agree": 3, "disagree": 0, "too_close_to_tell": 7}, "mean_difference": -0.092, "mean_absolute_difference_as_percent_of_the_mean_size": 28.4, "mean_absolute_difference_in_changes_between_members_as_percent_of_their_mean_size": null}}}]}